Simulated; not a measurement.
{"formula": "BiICl4", "space_group": "C2/c", "property": "effective masses", "method": {"name": "r²SCAN+rVV10 without spin–orbit coupling or phonons, as the bare bands' conductivity masses, averaged over each edge's carriers at 300 K", "program": "The DFT code and BoltzTraP2 26.3.1", "known_error": "Without spin–orbit coupling, masses in compounds of Tl, Pb, Bi, Po or At can be far off, and in our tests on two lead chalcogenides were about four times the measured ones or more."}, "notes": ["A carrier's mass is the harmonic mean over directions.", "The distance to the next band is the least at one k-point, among the states within 0.1 eV of the edge.", "Spin–orbit coupling on its heavy atoms can change the masses markedly.", "Coordinates of k are in the reciprocal axes of the conventional cell.", "The remaining notes are on the crystal's structure and ground state.", "The gap of a halide in r²SCAN+rVV10 is typically 25 to 35% too narrow, by our tests.", "With spin–orbit coupling a gap in r²SCAN+rVV10 is usually too narrow, so it needn't be nearer the real one than the gap without."], "caution": "Some of these results are doubtful; see the notes after them.", "values": {"electron_mass_mₑ": 1.5, "electron_masses_by_direction_mₑ": {"at 2° from [101]": 0.59, "along b": 4.5, "at 8° from [10−1]": 12}, "electron_mass_within_layers_mₑ": 1.1, "electron_density_of_states_mass_mₑ": 4.7, "effective_density_of_conduction_states_at_300_K_per_cm3": 2.6e+20, "conduction_bottom_at": "near k = (0.33, 1, 0.13)", "distance_to_the_next_conduction_band_eV": 0.0, "hole_mass_mₑ": 2.7, "hole_masses_by_direction_mₑ": {"at 9° from [101]": 1.8, "along b": 2.6, "at 15° from [10−1]": 5.7}, "hole_mass_within_layers_mₑ": 2.7, "hole_density_of_states_mass_mₑ": 2.7, "effective_density_of_valence_states_at_300_K_per_cm3": 1.1e+20, "valence_top_at": "zone-boundary point k = (0, 1, 0)", "distance_to_the_next_valence_band_eV": 0.15}, "structure": {"cell": {"a": 5.983, "b": 19.847, "c": 6.654, "beta": 92.77}, "sites": [["Bi", "4e", 0, 0.0621, 0.25], ["I", "4e", 0, 0.6653, 0.25], ["Cl", "8f", 0.2544, 0.0319, 0.5969], ["Cl", "8f", 0.1699, 0.1616, -0.0109]], "relaxed_in": "r²SCAN+rVV10", "starting_structure": "a calculated one from the Alexandria database"}, "ground_state": {"method": "r²SCAN+rVV10", "program": "dft", "energy_above_hull_meV_per_atom": 56, "magnetic_order": "none"}, "notes_on_the_results": {"notes": ["HSE06 puts the conduction bottom near k = (0.42, 0.96, 0.05), so the electrons' masses may differ from these.", "The remaining notes are on the crystal's structure and ground state.", "The crystal's relaxation moved far from the starting structure."]}, "run_times": {"this_property": ["r²SCAN+rVV10 single point with band energies, 6 runs (12 atoms, 36 k-points): from 7 s (bands at 46 k-points) to 37 s (bands at 320 k-points) on 16 vCPUs, summing to 2.4 min.", "r²SCAN+rVV10 single point with band energies (12 atoms, 36 k-points, bands at 1 k-point): 21 s on 4 vCPUs (Intel Xeon).", "BoltzTraP2, band interpolation and Boltzmann transport (12 atoms, 7 bands, 656 irreducible k-points): 19 s on 4 vCPUs (AMD EPYC).", "Together these used 41 vCPU-minutes."]}}